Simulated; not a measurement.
{"formula": "TiFe4Ga", "space_group": "F-43m", "property": "plasma frequency and Fermi velocity", "method": {"name": "r²SCAN", "program": "The DFT code and BoltzTraP2 26.3.1", "known_error": "In our tests on 28 metals, its plasma frequencies missed the measured ones by 13% in the median and were mostly too high, most of all in the magnets Fe and FeSn, at 1.7 and 2.6 times the measured."}, "notes": ["BoltzTraP2 interpolated the bands from 104 irreducible k-points. The sums over the Fermi surface are at 300 K, without spin–orbit coupling. The plasma frequency is Drude's, unscreened. All electrons are taken to have one mean free path λ, which isn't calculated. Correlations that make electrons heavier are left out.", "These are the figures of the magnetic order that is given, and can change much with that order.", "The remaining notes are on the crystal's structure and ground state.", "r²SCAN puts the magnetic metals Cr, Fe and Co too low in energy beside many of their compounds, so one that has been made can seem unstable, most of all where that element is among its competing phases.", "r²SCAN can give a metal moments that are too large, or that the real one lacks, and can choose the wrong order."], "structure": {"cell": {"a": 6.741}, "sites": [["Ti", "4a", 0, 0, 0], ["Fe", "16e", 0.6244, 0.6244, 0.6244], ["Ga", "4c", 0.25, 0.25, 0.25]], "relaxed_in": "r²SCAN", "starting_structure": "a calculated one from the Alexandria database"}, "values": {"plasma_frequency_eV": 3.42, "rms_fermi_velocity_1e5_m_per_s": 3.66, "resistivity_times_mean_free_path_1e-16_ohm_m2": 16.7, "spin_polarisation_of_current_percent": 64}, "ground_state": {"method": "r²SCAN", "program": "dft", "energy_above_hull_meV_per_atom": 76, "magnetic_order": "ferrimagnetic"}, "notes_on_the_results": {"notes": ["The mean plasma frequency is 3.09 eV for the majority spin and 1.45 eV for the minority spin, which add in squares. In these sums the two spins have 0.30 and 0.13 states per eV and atom, with root-mean-square velocities of 3.96 and 2.83 × 10⁵ m/s. With one relaxation time, the current's spin polarisation is 64%, in favour of the majority spin."]}, "run_times": {"this_property": ["r²SCAN single point with band energies, 2 runs (6 atoms, 11×11×11 k-mesh, spin-polarised): 18 s (bands at 45 k-points) and 24 s (bands at 104 k-points) on 4 vCPUs (AMD EPYC).", "r²SCAN single point with band energies (6 atoms, 11×11×11 k-mesh, bands at 320 k-points, spin-polarised): 20 s on 16 vCPUs (AMD EPYC).", "BoltzTraP2, band interpolation and Boltzmann transport, 2 runs (6 atoms, 9 bands): 7 s (45 irreducible k-points) and 7 s (104 irreducible k-points) on 4 vCPUs (AMD EPYC).", "Together these used 9.1 vCPU-minutes."]}}